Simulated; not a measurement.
{"formula": "NbMnNi", "space_group": "Imma", "property": "orbital make-up of the electronic states", "method": {"name": "r²SCAN, with Löwdin's projections of the states", "program": "our DFT code", "known_error": "In our tests on 61 crystals, our DFT code and VASP agreed within 0.05 eV on a centre and 1 point on a share nine times in ten, but another choice of orbitals often changes a share by 10 to 60% of itself, and typically moves a centre by 0.1 eV, or by 0.3 for an early metal's d and 0.7 for a metal's p."}, "notes": ["Our DFT code projects the states on free atoms' orbitals, made orthogonal by Löwdin's method, and our own script averages over energy, so counts and shares are approximate.", "A shell's centre is the mean energy of the middle 80% of its filled states, over all its element's atoms, and its marks are the means around their 10% and 90% points. Its count includes its share of the bonds, so a formally empty shell has one too.", "Energies are from the Fermi level, and states are counted down to −12 eV, or −17 for Nb 4d. A shell may have gaps between its marks, so its centre is a mean and needn't be a level. Weight in a distant band can pull a mark far out, and the centre too.", "Densities of states are of both spins, and are converged to about 5%, except beside narrow peaks and in dips. Those at the Fermi level are averaged over about 0.1 eV, so beside a steep edge they take in its tail.", "The rest of the states lies in shells that aren't named, such as most elements' outer s, or in no orbital, as between the atoms. Most metals' empty p shells aren't projected on, so their neighbours' counts and shares take in part of that weight.", "The remaining notes are on the crystal's structure and ground state.", "r²SCAN can give a metal moments that are too large, or that the real one lacks, and can choose the wrong order."], "caution": "The crystal's structure or ground state is in some doubt; see the notes after the results.", "values": {"filled_shells": {"Nb 4d": {"electrons_per_atom": 4.4, "centre_eV": -2.15, "lower_mark_eV": -4.6, "upper_mark_eV": -0.3}, "Mn 3d": {"electrons_per_atom": 5.7, "centre_eV": -2.81, "lower_mark_eV": -4.5, "upper_mark_eV": -0.9}, "Ni 3d": {"electrons_per_atom": 8.7, "centre_eV": -2.59, "lower_mark_eV": -4.1, "upper_mark_eV": -1.1}}, "states_at_the_fermi_level_per_eV_per_atom": 1.17, "mean_states_per_eV_per_atom_in_ranges_from_the_fermi_level": {"−1.5 to 0 eV": 1.02, "−0.3 to 0 eV": 1.09, "0 to 0.3 eV": 1.06, "0 to 1.5 eV": 0.99}, "shares_at_the_fermi_level_percent": {"Nb 4d": 51, "Ni 3d": 20, "Mn 3d": 19, "the rest": 10}, "states_at_the_fermi_level_per_eV_per_atom_of_its_element": {"Nb 4d": 1.79, "Mn 3d": 0.65, "Ni 3d": 0.72}}, "structure": {"cell": {"a": 4.891, "b": 4.922, "c": 6.816}, "sites": [["Nb", "4e", 0, 0.25, 0.6258], ["Mn", "4c", 0.25, 0.25, 0.25], ["Ni", "4a", 0, 0, 0]], "relaxed_in": "r²SCAN", "starting_structure": "a calculated one from the Alexandria database"}, "ground_state": {"method": "r²SCAN", "program": "our DFT code", "energy_above_hull_meV_per_atom": 52, "magnetic_order": "antiferromagnetic"}, "notes_on_the_results": {"notes": ["Within 1.5 eV of the Fermi level the density of states, per eV and atom and averaged over about 0.1 eV, is highest (1.56) at the lower end of that range. Within 1.5 eV of the Fermi level it is lowest (0.75) at −0.75 eV.", "The remaining notes are on the crystal's structure and ground state.", "In its magnetic order, a distortion shifts atoms by up to 0.04 Å, which is averaged out in the structure that is given."]}, "run_times": {"this_property": ["Our DFT code, r²SCAN single point with density of states (24 atoms, 175 k-points, 1,134-point k-mesh for the density of states, spin-polarised): 3.9 min on 16 vCPUs (Intel Xeon)."]}}